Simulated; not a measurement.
{"material": "amorphous Zr₅₄Ta₂₇Ti₁₉ oxide", "nominal_atomic_percent": {"O": 68.1, "Ta": 8.61, "Ti": 6.06, "Zr": 17.22}, "how_its_cells_were_made": "The learned potential PET-MAD-S 1.6 cooled 6 melts of about 98 atoms (starting temperature 4100 to 4500 K) at 89 to 99 K/ps, with its pressure corrected to DFT's, to 45% of their starting temperature, and then to 300 K in a few ps. VASP, in r²SCAN+rVV10 without spin, then relaxed each glass's atoms and volume at 0 K. Springs kept the hot anions from pairing. So fast a quench leaves more disorder than a real glass has, and the composition may really crystallise or unmix.", "cell": "Number 5 of 6. One cell's values scatter about the glass's.", "atoms_in_the_cell": {"O": 66, "Ta": 8, "Ti": 6, "Zr": 17}, "structure": {"method": "A learned potential's quench, last relaxed in r²SCAN+rVV10 by our DFT code.", "cubic_cell_side_angstrom": 10.569, "positions_angstrom": {"O": [[0.07, 6.29, 6.76], [8.74, 4.42, 1.85], [1.42, 4.67, 5.4], [9.24, 8.73, 6.55], [7.16, 1.24, 5.59], [3.98, 9.34, 8.18], [1.35, 0.2, 7.07], [0.6, 9.0, 4.74], [7.23, 3.05, 0.43], [3.6, 1.7, 8.58], [6.87, 9.98, 7.41], [5.32, 6.0, 1.79], [5.58, 4.92, 10.21], [8.91, 3.9, 8.52], [3.17, 9.3, 5.16], [5.56, 5.01, 7.68], [1.2, 9.66, 1.84], [7.91, 7.46, 4.83], [6.28, 3.66, 2.64], [5.74, 8.75, 5.13], [4.56, 2.51, 0.11], [9.13, 1.41, 7.29], [7.52, 6.18, 2.6], [0.98, 4.98, 8.7], [0.11, 3.52, 0.1], [5.74, 7.54, 7.31], [10.5, 1.18, 1.88], [6.56, 8.86, 2.04], [3.27, 3.89, 7.11], [2.3, 6.88, 0.31], [0.49, 5.46, 1.92], [8.66, 2.57, 3.63], [4.53, 7.25, 9.88], [9.75, 7.62, 2.76], [3.2, 10.48, 3.07], [5.97, 5.8, 4.71], [3.52, 6.22, 6.06], [1.03, 3.35, 3.35], [6.19, 2.26, 8.18], [3.01, 1.7, 4.73], [7.86, 6.07, 10.55], [4.5, 0.67, 6.43], [2.37, 7.3, 7.87], [8.58, 3.84, 5.95], [7.71, 0.86, 1.82], [8.0, 6.85, 7.76], [1.5, 6.72, 3.94], [6.16, 3.49, 5.58], [3.42, 10.21, 0.0], [9.3, 1.16, 10.16], [3.96, 7.69, 3.08], [2.8, 4.84, 1.64], [9.15, 9.26, 0.61], [1.22, 1.23, 9.82], [6.84, 8.49, 9.77], [10.31, 6.37, 10.35], [3.71, 4.45, 4.18], [8.74, 10.23, 4.34], [0.32, 1.39, 4.77], [0.86, 9.16, 9.67], [9.56, 5.27, 4.25], [2.57, 2.03, 1.53], [0.77, 2.86, 7.04], [6.13, 0.44, 10.39], [3.08, 4.63, 9.83], [5.69, 0.91, 3.41]], "Ta": [[9.34, 6.29, 1.59], [2.08, 4.96, 3.45], [1.93, 5.53, 7.06], [7.29, 8.36, 6.45], [1.31, 5.08, 0.16], [0.13, 10.33, 0.37], [7.29, 9.64, 0.55], [7.54, 2.47, 6.84]], "Ti": [[6.82, 4.85, 1.17], [7.71, 0.91, 3.81], [4.3, 0.32, 4.57], [4.04, 5.89, 0.51], [2.97, 1.36, 10.47], [4.84, 4.73, 5.69]], "Zr": [[9.53, 5.78, 8.51], [2.24, 8.62, 3.38], [4.61, 3.62, 8.82], [2.58, 1.7, 6.74], [5.87, 1.94, 1.49], [10.29, 10.38, 5.97], [7.6, 4.52, 4.09], [6.31, 6.57, 9.05], [9.96, 7.29, 4.84], [10.42, 3.35, 5.12], [3.96, 8.14, 6.53], [9.1, 2.49, 1.3], [2.74, 8.47, 9.62], [10.31, 2.39, 8.79], [1.63, 1.25, 3.05], [5.92, 7.45, 3.39], [5.36, 0.25, 8.38]]}}, "density": {"method": "The volume that VASP's r²SCAN+rVV10 gave after the learned potential's quench.", "known_error": "It was 4% from the measured density (root mean square) in 45 oxide glasses and dense films.", "g_per_cm3": 6.11}, "thermal_conductivity": {"method": "Calculated by the harmonic theory of Allen and Feldman, in r²SCAN+rVV10 without spin, by our plane-wave PAW DFT code. That relaxed the cell's atoms again at its volume, to 0.003 eV/Å, and found its force constants by perturbation theory, at 500 eV and Γ. They were interpolated to 4×4×4 wavevectors, with the long-ranged forces of the Born charges. A mode's diffusivity sums its couplings to the others by the heat flux, and we gave that sum's delta function a Gaussian's standard deviation of 1.2 meV, which is four spacings of the lower half of the modes. The modes have Bose–Einstein statistics, and the structure is frozen at every temperature. Anharmonicity, the long free paths of sound waves, any electrons' heat and a film's interfaces are left out.", "known_error": "It usually reads low, and it failed its check on films. For about 55 bulk oxide glasses at room temperature, it gave a median 0.8 of the measured value, and 0.65 to 1.1 for eight in ten. About a quarter of those were measured as diffusivities, which we multiplied by our own heat capacities. For 19 oxide and nitride films the median was 0.8 too, but that range was 0.5 to 1.6, and it predicted the changes between one laboratory's films no better than assuming none. In–Zn and In–Ga–Zn oxides read 0.45 to 0.75, and no oxide of Hf or Zr could be checked. Other temperatures are nearly unchecked, and the cold values can be much lower still, as Si₃N₄'s was at 100 K.", "at_300_k_w_per_m_k": 0.95, "along_x_y_and_z_at_300_k_w_per_m_k": [1.06, 0.85, 0.942], "by_temperature_w_per_m_k": {"100 K": 0.439, "150 K": 0.632, "200 K": 0.775, "250 K": 0.877, "300 K": 0.95, "400 K": 1.04, "500 K": 1.09, "600 K": 1.12}}, "dielectric_response": {"method": "Perturbation theory in r²SCAN+rVV10 by our DFT code, on a shifted 2×2×2 mesh, with the ions' part from the harmonic modes at Γ. One soft mode can dominate that part in a cell.", "known_error": "These weren't themselves checked against measurements. In 356 oxide cells both constants were a median 2% above those of a method in VASP, whose static constant erred by about 25% against measured oxides. That one was 1.6 to 1.8 times too high for five of nine films with much La or Zr, and only 0.4 to 0.6 of the four highest measured constants, those of Nb₂O₅, SrTa₂O₆, LaLuO₃ and a bismuth borate.", "electronic_dielectric_constant": 4.88, "static_dielectric_constant": 24.2, "mean_born_charges_e": {"O": -2.56, "Ta": 6.14, "Ti": 4.75, "Zr": 5.39}}, "run_times": ["r²SCAN+rVV10 relaxation, perturbation theory with a field and Allen–Feldman sums in our DFT code (97 atoms): 458 s on 16 vCPUs (AMD EPYC)."]}